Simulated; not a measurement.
{"formula": "Sr4Ca2Bi5", "space_group": "Ibam", "property": "electric field gradients and quadrupole couplings", "method": {"name": "r²SCAN+rVV10", "program": "dft", "known_error": "In our tests on 74 crystals, 83 quadrupole couplings of various elements lay typically 10% from the measured ones, and within 25% four times in five, though small ones can be far off."}, "notes": ["The gradients are for atoms at rest. Vzz is the tensor's principal value of largest size. A coupling is the size of eQVzz/h, for the isotope's tabulated quadrupole moment Q (Stone, IAEA, INDC(NDS)-0833, 2021, and for Bi arXiv:2503.19488). A site's number counts its element's sites in the structure's order. The gradients are calculated with harder PAW data than usual, which can change the gradients at elements other than Bi by about a tenth.", "Spin–orbit coupling is left out, which can move the gradients at and beside Bi. In our tests it moved some heavy elements' by next to nothing, and Bi's in Bi₂Se₃ by over half."], "caution": "Some of these results are doubtful; see the notes after them.", "structure": {"cell": {"a": 9.972, "b": 22.169, "c": 6.893}, "sites": [["Sr", "8j", 0.119, 0.1446, 0], ["Sr", "8j", 0.2338, 0.4462, 0], ["Ca", "8g", 0, 0.2979, 0.25], ["Bi", "4a", 0, 0, 0.25], ["Bi", "8j", 0.0804, 0.5844, 0], ["Bi", "8j", 0.1947, 0.7969, 0]], "relaxed_in": "r²SCAN+rVV10", "starting_structure": "a calculated one from the Alexandria database"}, "values": {"sites": {"Sr1": {"Vzz_1e21_V_per_m2": -4.72, "asymmetry": 0.47, "isotope": "87Sr", "quadrupole_coupling_size_MHz": 34.8, "highest_NQR_line_MHz": 5.69}, "Sr2": {"Vzz_1e21_V_per_m2": 4.95, "asymmetry": 0.69, "isotope": "87Sr", "quadrupole_coupling_size_MHz": 36.5, "highest_NQR_line_MHz": 5.84}, "Ca": {"Vzz_1e21_V_per_m2": 1.76, "asymmetry": 0.07, "isotope": "43Ca", "quadrupole_coupling_size_MHz": 1.73, "highest_NQR_line_MHz": 0.371}, "Bi1": {"Vzz_1e21_V_per_m2": 98.0, "asymmetry": 0.36, "Vzz_axis": "along c (towards a neighbouring Bi)", "isotope": "209Bi", "quadrupole_coupling_size_MHz": 1000, "highest_NQR_line_MHz": 165}, "Bi2": {"Vzz_1e21_V_per_m2": 93.8, "asymmetry": 0.17, "Vzz_axis": "along c", "isotope": "209Bi", "quadrupole_coupling_size_MHz": 957, "highest_NQR_line_MHz": 159}, "Bi3": {"Vzz_1e21_V_per_m2": 8.23, "asymmetry": 0.88, "Vzz_axis": "along c", "isotope": "209Bi", "quadrupole_coupling_size_MHz": 84.0, "highest_NQR_line_MHz": 13.1}}}, "ground_state": {"method": "r²SCAN+rVV10", "program": "dft", "energy_above_hull_meV_per_atom": 62, "magnetic_order": "none"}, "notes_on_the_results": {"notes": ["By Löwdin's projections, Bi1's p orbital along the axis of Vzz holds 0.93 electrons, and the two across it 1.38 each on average; Bi2's p orbital along the axis of Vzz holds 1.00 electrons, and the two across it 1.36 each on average; Bi3's p orbital along the axis of Vzz holds 1.30 electrons, and the two across it 1.34 each on average. These counts move charge from anions to cations, so they compare only between sites with like neighbours, and to about 0.03 electron. In our tests such counts followed large changes of a gradient, but not always those of about 10%.", "At Sr1, Sr2 and Ca, a coarser mesh of k-points may change the gradient by up to a quarter, or by 0.04 × 10²¹ V/m² where it is small.", "Where the asymmetry is near 1, Vzz's sign and axis say little."]}, "run_times": {"this_property": ["r²SCAN+rVV10 single point with electric field gradients, 2 runs (22 atoms, 800 eV cutoff): 1.8 min (135 k-points) and 2.2 min (243 k-points) on 16 vCPUs (Intel Xeon).", "r²SCAN+rVV10 single point (22 atoms, 135 k-points): 68 s on 16 vCPUs (Intel Xeon).", "Together these used 81 vCPU-minutes."]}}